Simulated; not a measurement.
{"formula": "In3CrF6", "space_group": "R-3", "property": "band gap and magnetic moments under pressure", "method": {"name": "r²SCAN+U (U = 1 eV on Cr), from cells of slightly less and more volume with the shape and atoms relaxed, at 0 K", "program": "dft", "known_error": "In our tests of r²SCAN on nine mostly stiff crystals without moments, the gap's dE/d ln V was on average 1.0 eV from the measured one and its dE/dP 7 meV per GPa, though a soft crystal's error per GPa can be many times that, and those tests say nothing of a magnet's slopes."}, "notes": ["The remaining notes are on the crystal's structure and ground state.", "In our tests on five chlorides and bromides, the gap in r²SCAN with a U was up to 1.5 eV too narrow. We have tested no fluoride, whose gap may be several eV too narrow.", "r²SCAN+U can choose the wrong magnetic order, or give one to a crystal that really has none."], "caution": "The crystal's structure or ground state is in some doubt; see the notes after the results.", "values": {"gap_slope_with_pressure_meV_per_GPa": -163, "gap_slope_with_log_volume_eV": 4.09, "least_direct_gap_slope_with_log_volume_eV": 4.09, "log_moment_slope_with_log_volume": 0.0, "hydrostatic_bulk_modulus_GPa": 25.0}, "structure": {"cell": {"a": 8.914, "c": 14.353}, "sites": [["In", "18f", 0.0294, 0.2395, 0.2502], ["Cr", "3a", 0, 0, 0], ["Cr", "3b", 0, 0, 0.5], ["F", "18f", 0.0898, 0.2071, 0.5738], ["F", "18f", 0.0991, 0.8951, 0.9223]], "relaxed_in": "r²SCAN+U (U = 1 eV on Cr)", "starting_structure": "a calculated one from the Alexandria database"}, "ground_state": {"method": "r²SCAN+U", "program": "dft", "energy_above_hull_meV_per_atom": 20, "band_gap_eV": 1.51, "magnetic_order": "ferromagnetic", "kind_of_order_is_decided_in_this_method": false}, "notes_on_the_results": {"notes": ["With 2% less and more volume (steps of 0.02 in ln V), and the shape and atoms relaxed, in the same magnetic order, the pressure changes by +0.54 and −0.46 GPa, which is a bulk modulus of 25.0 GPa. Each 1% of volume changes a by 0.30% and c by 0.40%.", "The r²SCAN+U gap changes by −84 meV when squeezed and by +80 meV when stretched, so dE/d ln V is 4.09 eV and dE/dP is −163.3 meV per GPa.", "The least direct gap changes by −84 meV when squeezed and by +80 meV when stretched, so its dE/d ln V is 4.09 eV and its dE/dP is −163.3 meV per GPa.", "The integral of the spin density's size, which is 0.32 μB per atom, changes by +0.01% when squeezed and by −0.01% when stretched, so d ln m/d ln V is 0.00. The net moment doesn't change.", "The remaining notes are on the crystal's structure and ground state.", "The magnetic order is undecided, since the lowest states are too close to rank with confidence.", "The gap depends on the order: in r²SCAN+U and on the same k-points, another state, with opposed spins and no net moment, has a gap that is 0.18 eV wider."]}, "run_times": {"this_property": ["r²SCAN+U relaxation in a fixed cell, 5 runs (20 atoms, 162 k-points, spin-polarised): from 17 s (1 step) to 38 s (4 steps) on 16 vCPUs (AMD EPYC), summing to 2.3 min.", "r²SCAN+U single point with band energies, 3 runs (20 atoms, 162 k-points, spin-polarised): from 15 s (bands at 14 k-points) to 22 s (bands at 39 k-points) on 16 vCPUs (AMD EPYC), summing to 53 s.", "Together these used 51 vCPU-minutes."]}}